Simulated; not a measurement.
{"formula": "Li3Ni4Ge4", "space_group": "I-43m", "property": "plasma frequency and Fermi velocity", "method": {"name": "r²SCAN", "program": "The DFT code and BoltzTraP2 26.3.1", "known_error": "In our tests on 28 metals, its plasma frequencies missed the measured ones by 13% in the median and were mostly too high, most of all in the magnets Fe and FeSn, at 1.7 and 2.6 times the measured."}, "notes": ["BoltzTraP2 interpolated the bands from 56 irreducible k-points. The sums over the Fermi surface are at 300 K, without spin–orbit coupling. The plasma frequency is Drude's, unscreened. All electrons are taken to have one mean free path λ, which isn't calculated. Correlations that make electrons heavier are left out."], "values": {"plasma_frequency_eV": 3.57, "rms_fermi_velocity_1e5_m_per_s": 4.67, "resistivity_times_mean_free_path_1e-16_ohm_m2": 18.6}, "structure": {"cell": {"a": 7.032}, "sites": [["Li", "6b", 0, 0.5, 0.5], ["Ni", "8c", 0.1275, 0.1275, 0.1275], ["Ge", "8c", 0.3081, 0.3081, 0.3081]], "relaxed_in": "r²SCAN", "starting_structure": "a calculated one from the Alexandria database"}, "ground_state": {"method": "r²SCAN", "program": "dft", "energy_above_hull_meV_per_atom": 33, "magnetic_order": "none"}, "notes_on_the_results": {"notes": ["On their own k-mesh, these sums have 0.35 states per eV and atom at the Fermi level."]}, "run_times": {"this_property": ["r²SCAN single point with band energies, 2 runs (11 atoms, 7×7×7 k-mesh): 20 s (bands at 29 k-points) and 27 s (bands at 56 k-points) on 4 vCPUs (Intel Xeon).", "r²SCAN single point with band energies (11 atoms, 7×7×7 k-mesh, bands at 320 k-points): 31 s on 16 vCPUs (Intel Xeon).", "BoltzTraP2, band interpolation and Boltzmann transport, 2 runs (11 atoms): 4 s (5 bands, 56 irreducible k-points) and 11 s (6 bands, 29 irreducible k-points) on 4 vCPUs (AMD EPYC).", "Together these used 12 vCPU-minutes."]}}